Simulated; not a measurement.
{"formula": "Fe2TiIn", "space_group": "P4/mmm", "property": "plasma frequency and Fermi velocity", "method": {"name": "r²SCAN", "program": "The DFT code and BoltzTraP2 26.3.1", "known_error": "In our tests on 28 metals, its plasma frequencies missed the measured ones by 13% in the median and were mostly too high, most of all in the magnets Fe and FeSn, at 1.7 and 2.6 times the measured."}, "notes": ["BoltzTraP2 interpolated the bands from 744 irreducible k-points. The sums over the Fermi surface are at 300 K, without spin–orbit coupling. The plasma frequency is Drude's, unscreened. All electrons are taken to have one mean free path λ, which isn't calculated. Correlations that make electrons heavier are left out.", "These are the figures of the magnetic order that is given, and can change much with that order.", "The remaining notes are on the crystal's structure and ground state.", "r²SCAN puts the magnetic metals Cr, Fe and Co too low in energy beside many of their compounds, so one that has been made can seem unstable, most of all where that element is among its competing phases.", "r²SCAN can give a metal moments that are too large, or that the real one lacks, and can choose the wrong order."], "caution": "The crystal's structure or ground state is in some doubt; see the notes after the results.", "values": {"plasma_frequency_eV": 4.57, "rms_fermi_velocity_1e5_m_per_s": 3.83, "resistivity_times_mean_free_path_1e-16_ohm_m2": 11.1, "lowest_plasma_frequency_eV": 4.07, "highest_plasma_frequency_eV": 5.42, "resistivity_times_mean_free_path_along_best_axis_1e-16_ohm_m2": 9.01, "resistivity_times_mean_free_path_along_worst_axis_1e-16_ohm_m2": 12.5, "spin_polarisation_of_current_percent": 55}, "structure": {"cell": {"a": 4.197, "c": 3.458}, "sites": [["Fe", "2e", 0, 0.5, 0.5], ["Ti", "1a", 0, 0, 0], ["In", "1c", 0.5, 0.5, 0]], "relaxed_in": "r²SCAN", "starting_structure": "a guess, made by putting other elements into a known structure and scaling its cell"}, "ground_state": {"method": "r²SCAN", "program": "dft", "energy_above_hull_meV_per_atom": 203, "magnetic_order": "ferrimagnetic"}, "notes_on_the_results": {"notes": ["The plasma frequency is 4.07 eV in the ab plane and 5.42 along c, with a root mean square of 4.57.", "The resistivity times λ is 12.5 × 10⁻¹⁶ Ω m² in the ab plane and 9.01 along c, with a harmonic mean of 11.1.", "The mean plasma frequency is 4.02 eV for the majority spin and 2.17 eV for the minority spin, which add in squares. In these sums the two spins have 0.29 and 0.54 states per eV and atom, with root-mean-square velocities of 5.68 and 2.26 × 10⁵ m/s. With one relaxation time, the current's spin polarisation is 55%, in favour of the majority spin.", "The remaining notes are on the crystal's structure and ground state.", "Another structure of this formula, one from the Materials Project in space group Fm-3m, lies 27 meV per atom below the crystal."]}, "run_times": {"this_property": ["r²SCAN single point with band energies, 5 runs (4 atoms, 3,328 k-points, spin-polarised): from 6 s (bands at 294 k-points) to 16 s (bands at 744 k-points) on 16 vCPUs (AMD EPYC), summing to 55 s.", "BoltzTraP2, band interpolation and Boltzmann transport, 3 runs (4 atoms): from 9 s (10 bands, 125 irreducible k-points) to 16 s (10 bands, 744 irreducible k-points) on 4 vCPUs (AMD EPYC), summing to 38 s.", "Together these used 17 vCPU-minutes."]}}